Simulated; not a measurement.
{"formula": "TlAsSe2", "space_group": "P2_1/c", "property": "relaxed structure and ground state", "method": {"name": "PBEsol", "program": "dft", "in_general": "The crystal is relaxed with density functional theory in a plane-wave PAW code, using PBEsol, a GGA functional, with spin. DFT starts from a learned potential's guess (PET-MAD or PET-OMat) where that lies near the starting structure, and from the starting structure too where the guess goes far. A few collinear magnetic orders are tried wherever a moment survives, and the relaxation keeps the starting symmetry unless such an order lowers it. All this is at 0 K, for perfectly ordered crystals, without zero-point energy, spin–orbit coupling, a Hubbard U or long-range dispersion forces.", "caveats": ["Spin–orbit coupling, which is left out, may narrow or close this gap. In our tests on 202 insulators with thallium, pooled over methods from PBE and r²SCAN to hybrids and G₀W₀, it took 0.15 eV off the gap in the median, and up to 1.0."]}, "structure": {"cell": {"a": 6.166, "b": 23.408, "c": 12.359, "beta": 109.31}, "sites": [["Tl", "4e", 0.0444, 0.1763, 0.2688], ["Tl", "4e", 0.1315, 0.5693, 0.6133], ["Tl", "4e", 0.1521, 0.0764, 0.6178], ["Tl", "4e", 0.3307, 0.1759, 1.0003], ["As", "4e", 0.2214, 0.7007, -0.0007], ["As", "4e", 0.3884, 0.6927, 0.7447], ["As", "4e", 0.4182, 0.5529, 0.3656], ["As", "4e", 0.4136, 0.0548, 0.3887], ["Se", "4e", 0.0124, 0.689, 0.7687], ["Se", "4e", 0.1597, 0.6988, 0.4957], ["Se", "4e", 0.2006, 0.0608, 0.1558], ["Se", "4e", 0.2238, 0.5622, 0.1498], ["Se", "4e", 0.3561, 0.047, 0.8778], ["Se", "4e", 0.3489, 0.5465, 0.8871], ["Se", "4e", 0.4111, 0.1906, 0.5366], ["Se", "4e", 0.4535, 0.707, 0.2287]], "relaxed_in": "PBEsol", "starting_structure": "a measured one from the Crystallography Open Database", "before_relaxation": {"space_group": "P2_1/c", "cell": {"a": 6.243, "b": 23.633, "c": 12.356, "beta": 106.66}, "sites": [["Tl", "4e", 0.0498, 0.1782, 0.2779], ["Tl", "4e", 0.1452, 0.5642, 0.6038], ["Tl", "4e", 0.152, 0.0743, 0.6166], ["Tl", "4e", 0.3366, 0.1716, 0.9951], ["As", "4e", 0.2152, 0.7027, 0.0051], ["As", "4e", 0.3765, 0.6894, 0.7474], ["As", "4e", 0.4101, 0.554, 0.3598], ["As", "4e", 0.4202, 0.0562, 0.3914], ["Se", "4e", 0.0105, 0.6903, 0.7627], ["Se", "4e", 0.1473, 0.6957, 0.4812], ["Se", "4e", 0.2256, 0.065, 0.1639], ["Se", "4e", 0.2292, 0.5674, 0.1479], ["Se", "4e", 0.3398, 0.0442, 0.8714], ["Se", "4e", 0.345, 0.5416, 0.885], ["Se", "4e", 0.4364, 0.1938, 0.5487], ["Se", "4e", 0.4432, 0.7148, 0.2196]]}}, "values": {"volume_Å3_per_atom": 26.31, "density_g_per_cm3": 6.9, "formation_energy_eV_per_atom": -0.208, "band_gap_eV": 0.67, "least_direct_gap_eV": 0.74, "magnetic_order": "none"}, "measured": ["Measured at an unlisted temperature: a = 6.243 Å, b = 23.633 Å, c = 12.356 Å and β = 106.66° (Wacker and Kutoglu, Zeitschrift für Kristallographie - New Crystal Structures, 2003; COD 8100311). The relaxed volume is 3.6% smaller. In the measured cell, the relaxed fractional coordinates put every atom within 0.22 Å of its measured place. One As atom's 3 nearest Se in the measured crystal lie at a mean of 2.38 Å, and in the relaxed one the same atoms lie at a mean of 2.47 Å. Either the calculation or the measurement may be at fault, since published coordinates are often much less sure than the cell."], "notes_on_the_results": {"notes": ["Relaxed TlAsSe₂: space group P2_1/c, 64 atoms in the primitive cell, 26.31 Å³ per atom, 6.90 g/cm³", "Neighbours: Tl1 and Tl3 have 7 Se at 3.12 to 3.46 Å. Tl2 and Tl4 have 7 Se at 3.09 to 3.61 Å, 1 As at 3.43 Å and 1 Tl at 3.70 Å [2 more As at 3.93 to 4.03 Å]. As1 and As4 have 4 Se at 2.38 to 2.74 Å. As2 and As3 have 3 Se at 2.38 to 2.57 Å and 1 Tl at 3.43 Å. Se1 and Se3 have 2 As at 2.43 to 2.74 Å (88 to 89° apart) and 4 Tl at 3.10 to 3.61 Å. Se2 and Se5 have 1 As at 2.38 Å and 4 Tl at 3.09 to 3.40 Å. Se4, Se6 and Se7 have 2 As at 2.40 to 2.68 Å (92 to 93° apart) and 3 Tl at 3.15 to 3.46 Å. Se8 has 2 As at 2.40 and 2.73 Å (95° apart) and 3 Tl (1 at 3.16, 1 at 3.17 and 1 at 3.25 Å).", "DFT ends in this structure both from the starting structure and from a learned potential's guess.", "Formation energy: −0.208 eV per atom, from hcp Tl (space group P6_3/mmc), grey As (space group R-3m) and trigonal Se (space group P3_121).", "Magnetism: no moments survive from a start with parallel spins.", "Band gap (PBEsol): 0.67 eV, indirect, from a point near k = (0.44, 0.08, −0.29) to the zone-boundary point k = (0.5, 0, 0). At their nearest, the two edges' k-points lie 0.19 Å⁻¹ apart. The least direct gap is 0.74 eV, at a point near k = (0.46, 0, −0.3). Spin–orbit coupling, which is left out, may narrow or close this gap. In our tests on 202 insulators with thallium, pooled over methods from PBE and r²SCAN to hybrids and G₀W₀, it took 0.15 eV off the gap in the median, and up to 1.0. Here k is in the reciprocal axes of the conventional cell."]}, "run_times": {"this_calculation": ["The learned potential PET-MAD, first guess at the structure, which DFT may not use (64 atoms): 17 s on 4 vCPUs (Intel Xeon).", "PBEsol single point, 2 runs (64 atoms, 8 k-points, spin-polarised): 62 to 64 s each on 16 vCPUs.", "PBEsol relaxation, 5 runs (64 atoms): from 83 s (8 k-points, 7 steps) to 3.1 min (8 k-points, 14 steps) on 16 vCPUs, summing to 11 min.", "PBEsol single point with band energies, 2 runs (64 atoms, 16 k-points): 95 s (bands at 43 k-points) and 1.9 min (bands at 45 k-points) on 16 vCPUs.", "Together these used 4.4 vCPU-hours."]}}